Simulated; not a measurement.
{"formula": "Ti3SnCN", "space_group": "P-3m1", "property": "orbital make-up of the electronic states", "method": {"name": "r²SCAN, with Löwdin's projections of the states", "program": "our DFT code", "known_error": "In our tests on 61 crystals, our DFT code and VASP agreed within 0.05 eV on a centre and 1 point on a share nine times in ten, but another choice of orbitals often changes a share by 10 to 60% of itself, and typically moves a centre by 0.1 eV, or by 0.3 for an early metal's d and 0.7 for a metal's p."}, "notes": ["Our DFT code projects the states on free atoms' orbitals, made orthogonal by Löwdin's method, and our own script averages over energy, so counts and shares are approximate.", "A shell's centre is the mean energy of the middle 80% of its filled states, over all its element's atoms, and its marks are the means around their 10% and 90% points. Its count includes its share of the bonds, so a formally empty shell has one too.", "What a shell has below the lowest energy that is counted, as in the 2s bands of N, O and F, is left out, so its count can be short.", "Energies are from the Fermi level, and states are counted down to −12 eV, or −17 for Sn 5s. A shell may have gaps between its marks, so its centre is a mean and needn't be a level. Weight in a distant band can pull a mark far out, and the centre too.", "Densities of states are of both spins, and are converged to about 5%, except beside narrow peaks and in dips. Those at the Fermi level are averaged over about 0.1 eV, so beside a steep edge they take in its tail.", "The rest of the states lies in shells that aren't named, such as most elements' outer s, or in no orbital, as between the atoms. Most metals' empty p shells aren't projected on, so their neighbours' counts and shares take in part of that weight.", "These states are calculated without spin–orbit coupling, which would split Sn 5p."], "structure": {"cell": {"a": 3.107, "c": 18.59}, "sites": [["Ti", "1a", 0, 0, 0], ["Ti", "1b", 0, 0, 0.5], ["Ti", "2d", "1/3", "2/3", 0.1232], ["Ti", "2d", "1/3", "2/3", 0.3739], ["Sn", "2c", 0, 0, 0.2481], ["C", "2d", "1/3", "2/3", 0.5689], ["N", "2d", "1/3", "2/3", 0.934]], "relaxed_in": "r²SCAN", "starting_structure": "a calculated one from the Open Quantum Materials Database"}, "values": {"filled_shells": {"Ti 3d": {"electrons_per_atom": 2.8, "centre_eV": -3.01, "lower_mark_eV": -6.8, "upper_mark_eV": -0.4}, "Sn 5s": {"electrons_per_atom": 1.4, "centre_eV": -8.04, "lower_mark_eV": -11.2, "upper_mark_eV": -3.5}, "Sn 5p": {"electrons_per_atom": 2.9, "centre_eV": -3.94, "lower_mark_eV": -8.8, "upper_mark_eV": -1.7}, "C 2p": {"electrons_per_atom": 3.4, "centre_eV": -3.63, "lower_mark_eV": -5.2, "upper_mark_eV": -2.4}, "N 2p": {"electrons_per_atom": 4.2, "centre_eV": -5.59, "lower_mark_eV": -6.9, "upper_mark_eV": -4.5}}, "states_at_the_fermi_level_per_eV_per_atom": 0.46, "mean_states_per_eV_per_atom_in_ranges_from_the_fermi_level": {"−1.5 to 0 eV": 0.3, "−0.3 to 0 eV": 0.39, "0 to 0.3 eV": 0.46, "0 to 1.5 eV": 0.71}, "shares_at_the_fermi_level_percent": {"Ti 3d": 83, "N 2p": 6, "Sn 5p": 6, "C 2p": 1, "Sn 5s": 1, "the rest": 3}, "states_at_the_fermi_level_per_eV_per_atom_of_its_element": {"Ti 3d": 0.76, "Sn 5s": 0.02, "Sn 5p": 0.16, "C 2p": 0.037, "N 2p": 0.17}}, "ground_state": {"method": "r²SCAN", "program": "our DFT code", "energy_above_hull_meV_per_atom": 38, "magnetic_order": "none"}, "notes_on_the_results": {"notes": ["Within 1.5 eV of the Fermi level the density of states, per eV and atom and averaged over about 0.1 eV, is highest (0.95) at the upper end of that range. Within 1.5 eV of the Fermi level it is lowest (0.21) at −1.00 eV."]}, "run_times": {"this_property": ["Our DFT code, r²SCAN single point with density of states (12 atoms, 507 k-points, 2,304-point k-mesh for the density of states): 17 s on 16 vCPUs (AMD EPYC)."]}}